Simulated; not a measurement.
{"series": "a proton's hop in amorphous In₂O₃, towards the channel's middle, in a stack of amorphous HfO₂ on amorphous In₂O₃, by its depth at interface 1, amorphous In₂O₃ under amorphous HfO₂", "what_changes": "its depth, and with it the local bonds and strain, which differ from site to site", "about": "These values are gathered from the members' own records, and the series may have further members that aren't given here. A pair of members is compared in the methods that have both. The methods disagree on it if two put it in opposite orders, each by more than any stated margin, and it's otherwise too close to tell if one is within that margin. Signs are counted likewise. A percentage is null where the mean size is within the margin. Agreement between methods doesn't show that they're right.", "quantities": [{"quantity": "the barrier from the start, in eV", "methods_and_checks": ["Plane-wave PAW DFT, with waves that fade out about a cutoff of 510 eV and end at 561, the one k-point (¼, ¼, ¼) and 0.01 eV of Gaussian smearing. A learned potential proposed each route, and r²SCAN and HSE06 each relaxed its ends and its elastic band, unless a member's note says otherwise. The other hybrids are single points on HSE06's path, and the other functionals on r²SCAN's. Each member has its own lowest route, so the partner atoms can differ, as well as what the series changes. A route has a start and an end. Each is this route's own local minimum, with the reactants or the products side by side, and their lowest form can lie well under it. Against 10 measured activation energies of H₂'s reaction with dangling bonds and of the H's loss, with zero-point terms, HSE06 was 0.35 eV off on average (16% of their size). That missed our marks, but beat predicting no change between like cases. The others' mean misses were: HISS 0.36 eV (17%), r²SCAN 0.39 eV (18%). At the Si and Ge of a channel, its barriers counted from H₂ in the gas were on average 0.33 eV too low (21%), and its energies to free an H atom 0.48 eV too high (18%). Some of the measured barriers count from H₂ dissolved in the oxide, which could move that first error by 0.1 eV (6%) either way. Those are all in Si, SiGe, SiC or SiO₂, and no other material's, passivant's or step's energy was checked."], "members": [{"member": "at a depth of 0.6 Å (O237, which was bonded to two In and one Hf)", "note": "The two paths differ in whether Hf139–O250 changes, so some of the functionals' spread may come from that.", "HSE06": 0.52, "HISS": 0.48, "r²SCAN": 0.58}, {"member": "at a depth of 1.3 Å (O91, which was bonded to three In and one Hf)", "note": "The two paths differ in whether In29–O91 changes, so some of the functionals' spread may come from that.", "HSE06": 0.11, "HISS": 0.13, "r²SCAN": 0.09}, {"member": "at a depth of 2.4 Å (O130, which was bonded to four In)", "note": "The two paths differ in whether In38–O126, In2–O216 and In8–O239 change, so some of the functionals' spread may come from that.", "HSE06": 0.32, "HISS": 0.42, "r²SCAN": 0.27}, {"member": "at a depth of 3.7 Å (O217, which was bonded to three In)", "HSE06": 0.14, "HISS": 0.19, "r²SCAN": 0.1}, {"member": "at a depth of 6.5 Å (O86, which was bonded to four In)", "note": "In r²SCAN an atom over 5 Å away moves by over 0.4 Å between the ends, so the energies may include a change in the stack itself. In r²SCAN another route's start, with the reactants placed otherwise, lies 0.48 eV under this one's, so the barrier from there is that much higher. In r²SCAN another route's end, with the products placed otherwise, lies 0.06 eV under this one's, so the barrier from there is that much higher. The two paths differ in whether In13–O174 and In13–O90 change, so some of the functionals' spread may come from that.", "HSE06": 0.54, "HISS": 0.6, "r²SCAN": 0.5}], "agreement": {"margin": 0.05, "all methods": {"on_each_member's_sign": {"agree": 5, "disagree": 0}, "on_each_pair's_order": {"agree": 8, "disagree": 1, "too_close_to_tell": 1}}, "HISS against HSE06": {"on_each_member's_sign": {"agree": 5, "disagree": 0}, "on_each_pair's_order": {"agree": 8, "disagree": 0, "too_close_to_tell": 2}, "mean_difference": 0.038, "mean_absolute_difference_as_percent_of_the_mean_size": 16.6, "mean_absolute_difference_in_changes_between_members_as_percent_of_their_mean_size": 25.8}, "r²SCAN against HSE06": {"on_each_member's_sign": {"agree": 5, "disagree": 0}, "on_each_pair's_order": {"agree": 8, "disagree": 0, "too_close_to_tell": 2}, "mean_difference": -0.018, "mean_absolute_difference_as_percent_of_the_mean_size": 12.9, "mean_absolute_difference_in_changes_between_members_as_percent_of_their_mean_size": 19.4}}}, {"quantity": "the reverse barrier, in eV", "methods_and_checks": ["Plane-wave PAW DFT, with waves that fade out about a cutoff of 510 eV and end at 561, the one k-point (¼, ¼, ¼) and 0.01 eV of Gaussian smearing. A learned potential proposed each route, and r²SCAN and HSE06 each relaxed its ends and its elastic band, unless a member's note says otherwise. The other hybrids are single points on HSE06's path, and the other functionals on r²SCAN's. Each member has its own lowest route, so the partner atoms can differ, as well as what the series changes. A route has a start and an end. Each is this route's own local minimum, with the reactants or the products side by side, and their lowest form can lie well under it. Against 10 measured activation energies of H₂'s reaction with dangling bonds and of the H's loss, with zero-point terms, HSE06 was 0.35 eV off on average (16% of their size). That missed our marks, but beat predicting no change between like cases. The others' mean misses were: HISS 0.36 eV (17%), r²SCAN 0.39 eV (18%). At the Si and Ge of a channel, its barriers counted from H₂ in the gas were on average 0.33 eV too low (21%), and its energies to free an H atom 0.48 eV too high (18%). Some of the measured barriers count from H₂ dissolved in the oxide, which could move that first error by 0.1 eV (6%) either way. Those are all in Si, SiGe, SiC or SiO₂, and no other material's, passivant's or step's energy was checked."], "members": [{"member": "at a depth of 0.6 Å (O237, which was bonded to two In and one Hf)", "note": "The two paths differ in whether Hf139–O250 changes, so some of the functionals' spread may come from that.", "HSE06": 0.55, "HISS": 0.64, "r²SCAN": 0.48}, {"member": "at a depth of 1.3 Å (O91, which was bonded to three In and one Hf)", "note": "The two paths differ in whether In29–O91 changes, so some of the functionals' spread may come from that.", "HSE06": 0.54, "HISS": 0.58, "r²SCAN": 0.57}, {"member": "at a depth of 2.4 Å (O130, which was bonded to four In)", "note": "The two paths differ in whether In38–O126, In2–O216 and In8–O239 change, so some of the functionals' spread may come from that.", "HSE06": 1.56, "HISS": 1.73, "r²SCAN": 1.49}, {"member": "at a depth of 3.7 Å (O217, which was bonded to three In)", "HSE06": 0.57, "HISS": 0.64, "r²SCAN": 0.57}, {"member": "at a depth of 6.5 Å (O86, which was bonded to four In)", "note": "In r²SCAN an atom over 5 Å away moves by over 0.4 Å between the ends, so the energies may include a change in the stack itself. In r²SCAN another route's start, with the reactants placed otherwise, lies 0.48 eV under this one's, so the barrier from there is that much higher. In r²SCAN another route's end, with the products placed otherwise, lies 0.06 eV under this one's, so the barrier from there is that much higher. The two paths differ in whether In13–O174 and In13–O90 change, so some of the functionals' spread may come from that.", "HSE06": 0.36, "HISS": 0.47, "r²SCAN": 0.31}], "agreement": {"margin": 0.05, "all methods": {"on_each_member's_sign": {"agree": 5, "disagree": 0}, "on_each_pair's_order": {"agree": 7, "disagree": 1, "too_close_to_tell": 2}}, "HISS against HSE06": {"on_each_member's_sign": {"agree": 5, "disagree": 0}, "on_each_pair's_order": {"agree": 7, "disagree": 0, "too_close_to_tell": 3}, "mean_difference": 0.096, "mean_absolute_difference_as_percent_of_the_mean_size": 13.4, "mean_absolute_difference_in_changes_between_members_as_percent_of_their_mean_size": 12.3}, "r²SCAN against HSE06": {"on_each_member's_sign": {"agree": 5, "disagree": 0}, "on_each_pair's_order": {"agree": 7, "disagree": 0, "too_close_to_tell": 3}, "mean_difference": -0.032, "mean_absolute_difference_as_percent_of_the_mean_size": 6.1, "mean_absolute_difference_in_changes_between_members_as_percent_of_their_mean_size": 11.1}}}, {"quantity": "the reaction energy, in eV", "methods_and_checks": ["Plane-wave PAW DFT, with waves that fade out about a cutoff of 510 eV and end at 561, the one k-point (¼, ¼, ¼) and 0.01 eV of Gaussian smearing. A learned potential proposed each route, and r²SCAN and HSE06 each relaxed its ends and its elastic band, unless a member's note says otherwise. The other hybrids are single points on HSE06's path, and the other functionals on r²SCAN's. Each member has its own lowest route, so the partner atoms can differ, as well as what the series changes. A route has a start and an end. Each is this route's own local minimum, with the reactants or the products side by side, and their lowest form can lie well under it. Against 10 measured activation energies of H₂'s reaction with dangling bonds and of the H's loss, with zero-point terms, HSE06 was 0.35 eV off on average (16% of their size). That missed our marks, but beat predicting no change between like cases. The others' mean misses were: HISS 0.36 eV (17%), r²SCAN 0.39 eV (18%). At the Si and Ge of a channel, its barriers counted from H₂ in the gas were on average 0.33 eV too low (21%), and its energies to free an H atom 0.48 eV too high (18%). Some of the measured barriers count from H₂ dissolved in the oxide, which could move that first error by 0.1 eV (6%) either way. Those are all in Si, SiGe, SiC or SiO₂, and no other material's, passivant's or step's energy was checked."], "members": [{"member": "at a depth of 0.6 Å (O237, which was bonded to two In and one Hf)", "note": "The two paths differ in whether Hf139–O250 changes, so some of the functionals' spread may come from that.", "HSE06": -0.04, "HISS": -0.16, "r²SCAN": 0.09}, {"member": "at a depth of 1.3 Å (O91, which was bonded to three In and one Hf)", "note": "The two paths differ in whether In29–O91 changes, so some of the functionals' spread may come from that.", "HSE06": -0.43, "HISS": -0.45, "r²SCAN": -0.49}, {"member": "at a depth of 2.4 Å (O130, which was bonded to four In)", "note": "The two paths differ in whether In38–O126, In2–O216 and In8–O239 change, so some of the functionals' spread may come from that.", "HSE06": -1.24, "HISS": -1.31, "r²SCAN": -1.22}, {"member": "at a depth of 3.7 Å (O217, which was bonded to three In)", "HSE06": -0.43, "HISS": -0.45, "r²SCAN": -0.47}, {"member": "at a depth of 6.5 Å (O86, which was bonded to four In)", "note": "In r²SCAN an atom over 5 Å away moves by over 0.4 Å between the ends, so the energies may include a change in the stack itself. In r²SCAN another route's start, with the reactants placed otherwise, lies 0.48 eV under this one's, so the barrier from there is that much higher. In r²SCAN another route's end, with the products placed otherwise, lies 0.06 eV under this one's, so the barrier from there is that much higher. The two paths differ in whether In13–O174 and In13–O90 change, so some of the functionals' spread may come from that.", "HSE06": 0.18, "HISS": 0.13, "r²SCAN": 0.19}], "agreement": {"margin": 0.05, "all methods": {"on_each_member's_sign": {"agree": 4, "disagree": 1}, "on_each_pair's_order": {"agree": 9, "disagree": 0, "too_close_to_tell": 1}}, "HISS against HSE06": {"on_each_member's_sign": {"agree": 4, "disagree": 0, "too_close_to_tell": 1}, "on_each_pair's_order": {"agree": 9, "disagree": 0, "too_close_to_tell": 1}, "mean_difference": -0.056, "mean_absolute_difference_as_percent_of_the_mean_size": 12.1, "mean_absolute_difference_in_changes_between_members_as_percent_of_their_mean_size": 7.7}, "r²SCAN against HSE06": {"on_each_member's_sign": {"agree": 4, "disagree": 0, "too_close_to_tell": 1}, "on_each_pair's_order": {"agree": 9, "disagree": 0, "too_close_to_tell": 1}, "mean_difference": 0.012, "mean_absolute_difference_as_percent_of_the_mean_size": 11.2, "mean_absolute_difference_in_changes_between_members_as_percent_of_their_mean_size": 13.6}}}]}